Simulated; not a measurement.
{"formula": "Ag2TeS", "space_group": "Cmc2_1", "property": "band gap", "method": {"name": "HSE06, without phonons or spin–orbit coupling, but for the values that name the coupling", "program": "dft", "known_error": "In our tests HSE06 closed several narrow gaps, of up to 0.3 eV, and an optical one of 0.75 eV. A zero can also be false where the real crystal has a lower symmetry."}, "notes": ["The calculation keeps the crystal's symmetry, so it could miss a gap that needs orbitals or charges to order, or atoms to pair.", "The remaining notes are on the crystal's structure and ground state.", "r²SCAN+rVV10 puts Cu's and Ag's filled d levels too high, so such a compound's gap is typically 0.6 to 1.1 eV too narrow, and can close."], "values": {"band_gap_eV": 0.0, "band_gap_with_spin_orbit_eV": 0.0}, "structure": {"cell": {"a": 4.523, "b": 10.395, "c": 8.252}, "sites": [["Ag", "4a", 0, 0.1122, 0], ["Ag", "4a", 0, 0.2786, 0.3128], ["Te", "4a", 0, 0.4801, 0.0881], ["S", "4a", 0, 0.327, 0.8481]], "relaxed_in": "r²SCAN+rVV10", "starting_structure": "a calculated one from the Alexandria database"}, "ground_state": {"method": "r²SCAN+rVV10", "program": "dft", "energy_above_hull_meV_per_atom": 70, "band_gap_eV": 0.0, "band_gap_with_spin_orbit_eV": 0.0, "magnetic_order": "none"}, "notes_on_the_results": {"notes": ["The valence and conduction bands overlap, by at least 0.15 eV.", "When HSE06 is made self-consistent with spin–orbit coupling, any gap is still under 0.05 eV."]}, "run_times": {"this_property": ["HSE06 single point with band energies (8 atoms, 108 k-points, bands at 3 k-points): 88 s on 16 vCPUs (Intel Xeon).", "HSE06 single point (8 atoms, 108 k-points): 41 s on 16 vCPUs (Intel Xeon).", "HSE06+SOC single point with band energies (8 atoms, 108 k-points, bands at 2 k-points): 9.8 min on 32 vCPUs (Intel Xeon).", "Together these used 5.8 vCPU-hours."]}}